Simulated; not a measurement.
{"property": "migration barrier of a dopant or an impurity", "host": "TaC", "host_structure": "rock-salt", "guest": "Co", "defect": "Co on a site of Ta, paired with a vacancy of Ta", "definition": "The highest point of the lowest path that was found on which the guest can travel without end in at least one direction, counted from the defect's lowest form (a form is a relaxed local minimum). As for diffusion in equilibrium, the path needn't pass through that form, though a guest that starts there has to get out of it first. Only paths on which the vacancy stays within 4.5 Å of the guest's site count, so the path has any way that the vacancy needs round the guest as well as their exchange. At most one host atom may be on a site of another element, and it has to stay near the guest. It leaves out the energy to form the vacancy.", "method": "Plane-wave PAW DFT in our DFT code, on the host's r²SCAN lattice, with the supercell fixed and all atoms free. Forms were relaxed from many starts and joined by climbing-image elastic bands, in r²SCAN at 420 eV, in 128 sites with 2×2×2 k-points. In all it took 23 relaxations and 28 bands in r²SCAN. r²SCAN's barrier is from single points on the deciding structures, at 520 eV with 4×4×4 k-points. The moments were free, from one start in which none was reversed. There is no zero-point, thermal, spin–orbit or added dispersion term.", "known_errors": "r²SCAN missed 10 measured activation energies of solutes in Cu and Al by 0.23 eV on average (at worst 0.56 too low). No other host was checked. The search can miss a lower form or path. A second one, with other random starts and twice the effort, moved 3 of 97 barriers by over 0.1 eV. VASP, on the same structures, came within 0.02 eV of 18 r²SCAN barriers of closed-shell defects in hosts with a gap, on average, and 0.11 at worst.", "doubts": ["Some of these results are doubtful; see the notes after them."], "migration_barrier_eV": {"r2SCAN": 4.17}, "r2SCAN_barrier_is_for_travel": "in all three dimensions", "highest_hop_in_which_the_guest_moves": {"top_over_the_lowest_form_eV": {"r2SCAN": 1.28}, "top_over_its_own_lower_end_in_r2SCAN_as_relaxed_eV": 0.89}, "directions": {"about": "These are r²SCAN's as relaxed, and those by extent count from form A. Directions and planes are in the conventional cell, and stand for their equivalents, which together may span more dimensions than one path does. All but the lowest had a lighter search, and so are upper bounds.", "r2SCAN_barriers_by_extent_of_travel_eV": {"in all three dimensions": 4.03}}, "path": {"about": "Structures and energies here are r²SCAN's as relaxed, before the final single points, and energies count from form A. A letter stands for all of a form's copies by symmetry, and a hop may be taken either way. Up to five of the lowest forms are listed, with those on the path. Other atoms than those named may lie well off their sites.", "forms": {"A": {"r2SCAN_energy_eV": 0.0, "is": "Co on a site of Ta, with a site of Ta empty 4.5 Å from its own. Nearest to the guest are 6 C at 2.17 to 2.37 Å."}, "B": {"r2SCAN_energy_eV": 0.41, "is": "Co 0.4 Å from a site of Ta, with a site of Ta empty 3.2 Å from its own. Nearest to the guest are 4 C at 2.06 to 2.24 Å and 2 C at 2.52 to 2.53 Å."}, "C": {"r2SCAN_energy_eV": 1.76, "is": "Co 0.4 Å from a site of Ta, with a site of Ta empty 3.2 Å from its own. Nearest to the guest are 4 C at 2.06 to 2.18 Å and 3 C at 2.40 to 2.42 Å."}, "D": {"r2SCAN_energy_eV": 2.2, "is": "Co on a site of Ta, with a site of Ta empty 4.5 Å from its own. Nearest to the guest are 5 C at 2.19 to 2.26 Å."}, "E": {"r2SCAN_energy_eV": 2.35, "is": "Co 0.3 Å from a site of Ta, with a site of C empty 2.2 Å from its own, and a host atom on another element's site. Nearest to the guest are 5 C at 2.04 to 2.43 Å."}}, "hops": [{"hop": 1, "between": ["B", "B"], "largest_moves": "Ta by 3.0 Å", "r2SCAN_energies_along_it_eV": [0.41, 0.54, 1.38, 2.69, 3.93, 4.03, 3.99, 3.15, 1.39, 0.65, 0.41], "is_the_highest": true}, {"hop": 2, "between": ["B", "B"], "largest_moves": "Co by 2.4 Å", "r2SCAN_energies_along_it_eV": [0.41, 0.6, 1.06, 1.3, 1.03, 0.59, 0.42]}], "a_sequence_of_hops_that_repeats": [1, 2], "at_the_highest_saddle": "Nearest to the guest are 3 C at 1.96 to 2.07 Å.", "r2SCAN_top_of_the_lowest_path_found_that_passes_through_A_as_relaxed_eV": 5.33}, "r2SCAN_as_relaxed_by_sites_in_the_supercell_eV": {"128": 4.03}, "structures": {"about": "The cells are the host's r²SCAN ones. The atoms are those within 4.5 Å of the guest, in Å from it, as r²SCAN relaxed them. The saddle needn't lie beside the lowest form.", "space_group": "Fm-3m (225)", "conventional_cell_ang": [[4.462, 0.0, 0.0], [0.0, 4.462, 0.0], [0.0, 0.0, 4.462]], "supercell_ang": [[0.0, 8.924, 8.924], [8.924, 0.0, 8.924], [8.924, 8.924, 0.0]], "lowest_form": ["Co 0.00 0.00 0.00", "C 2.16 -0.11 0.03", "C -0.11 2.17 0.03", "C -0.11 -0.11 2.21", "C -0.12 -0.11 -2.22", "C -0.11 -2.36 0.02", "C -2.37 -0.11 0.02", "Ta 2.09 2.10 0.02", "Ta 2.07 -0.10 -2.17", "Ta -0.11 2.07 -2.17", "Ta 2.02 -0.11 2.28", "Ta -0.11 2.03 2.28", "Ta 2.08 -2.32 0.02", "Ta -2.33 2.09 0.02", "Ta -0.12 -2.30 -2.17", "Ta -2.31 -0.11 -2.18", "Ta -0.12 -2.26 2.27", "Ta -2.26 -0.11 2.27", "Ta -2.32 -2.31 0.02", "C 2.12 2.12 -2.20", "C 2.12 2.12 2.25", "C 2.12 -2.34 -2.20", "C -2.34 2.12 -2.20", "C 2.12 -2.34 2.25", "C -2.34 2.12 2.25", "C -2.34 -2.34 -2.20", "C -2.34 -2.34 2.26", "Ta 4.40 -0.12 0.04", "Ta -0.12 4.40 0.04"], "highest_saddle": ["Co 0.00 0.00 0.00", "C -1.92 0.25 0.31", "C 0.40 0.24 -1.98", "C 0.40 -2.01 0.29", "C 0.44 2.38 0.41", "C 0.39 0.32 2.50", "Ta 1.94 1.15 1.34", "Ta -1.85 0.25 -1.96", "Ta -1.84 -1.99 0.30", "Ta 0.39 -1.94 -1.89", "C 2.86 0.01 0.05", "Ta -1.82 2.47 0.31", "Ta 0.48 2.43 -1.87", "Ta -1.84 0.24 2.55", "Ta 0.48 -1.94 2.49", "Ta 2.63 0.28 -1.97", "C -1.84 -1.98 -1.93", "Ta 2.63 -2.03 0.33", "C -1.82 2.47 -1.91", "C -1.82 -1.97 2.53", "Ta 0.23 2.65 2.69", "C 2.63 -2.01 -1.95", "C -1.88 2.49 2.55", "Ta -4.08 0.25 0.31", "C 2.64 2.47 -1.97", "C 2.64 -2.01 2.53", "Ta 0.40 0.25 -4.21", "Ta 0.41 -4.26 0.30"]}, "notes_on_the_results": {"doubts": ["The search reached its limit of time before it had tried every likely hop, so a lower path is likelier than usual.", "The lowest form has the vacancy as far from the guest as the definition allows, so they may repel, and be kept together only by the definition. r²SCAN's barrier counts from a separation of 4.5 Å, and leaves out any work to bring the vacancy there."]}, "warnings_in_any_run_including_those_set_aside": {"cutoff_below_recommended": "The cutoff of 420 eV is below the recommended 500 eV.", "neb_electronic_states": "The barrier may be based on energies from two different electronic states.", "neb_end_point": "The last end point has a residual force of 0.184 eV/Å, so the barrier from this end point is underestimated.", "lost_moment": "An atom or the cell lost its initial magnetic moment.", "changed_spin": "The magnetic moment of an atom or the cell changed by 0.3 Bohr magnetons between two SCF runs.", "changed_orbitals": "An atom's p, d or f electrons moved to other orbitals or atoms between two SCF runs."}, "run_times": ["a stretch of the search, which is many r²SCAN relaxations and elastic bands, in our DFT code, 7 runs (127 atoms): 630 to 6,997 s each on 32 vCPUs (AMD EPYC).", "r²SCAN single point, at the higher cutoff and on the finer mesh, in our DFT code, 3 runs (127 atoms): 662 to 828 s each on 16 vCPUs (AMD EPYC).", "r²SCAN single point, at the higher cutoff and on the finer mesh, in our DFT code, 3 runs (127 atoms): 457 to 506 s each on 32 vCPUs (AMD EPYC)."]}